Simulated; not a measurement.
{"formula": "VNi4P16", "space_group": "C2/c", "property": "plasma frequency and Fermi velocity", "method": {"name": "r²SCAN", "program": "The DFT code and BoltzTraP2 26.3.1", "known_error": "In our tests on 28 metals, its plasma frequencies missed the measured ones by 13% in the median and were mostly too high, most of all in the magnets Fe and FeSn, at 1.7 and 2.6 times the measured."}, "notes": ["BoltzTraP2 interpolated the bands from 2130 irreducible k-points. The sums over the Fermi surface are at 300 K, without spin–orbit coupling. The plasma frequency is Drude's, unscreened. All electrons are taken to have one mean free path λ, which isn't calculated. Correlations that make electrons heavier are left out."], "structure": {"cell": {"a": 19.513, "b": 5.65, "c": 11.069, "beta": 100.97}, "sites": [["V", "4e", 0, 0.1068, 0.25], ["Ni", "8f", 0.1063, 0.4051, 0.5744], ["Ni", "8f", 0.2496, 0.0566, 0.1289], ["P", "8f", 0.0038, 0.2337, 0.6078], ["P", "8f", 0.0603, 0.4458, 0.3668], ["P", "8f", 0.061, 0.2179, 0.0824], ["P", "8f", 0.1189, 0, 0.8373], ["P", "8f", 0.1405, 0.3705, 0.7812], ["P", "8f", 0.1412, 0.0371, 0.542], ["P", "8f", 0.2126, 0.4361, 0.0538], ["P", "8f", 0.2208, 0.1642, 0.3123]], "relaxed_in": "r²SCAN", "starting_structure": "a calculated one from the Materials Project"}, "values": {"plasma_frequency_eV": 1.68, "rms_fermi_velocity_1e5_m_per_s": 2.32, "resistivity_times_mean_free_path_1e-16_ohm_m2": 44.2, "lowest_plasma_frequency_eV": 1.2, "highest_plasma_frequency_eV": 2.01, "resistivity_times_mean_free_path_along_best_axis_1e-16_ohm_m2": 33.6, "resistivity_times_mean_free_path_along_worst_axis_1e-16_ohm_m2": 73.7}, "ground_state": {"method": "r²SCAN", "program": "dft", "energy_above_hull_meV_per_atom": 12, "magnetic_order": "none"}, "notes_on_the_results": {"notes": ["The plasma frequency is 2.01 eV along b, 1.73 at 15° from [10−1] and 1.20 at 16° from [101], with a root mean square of 1.68. On their own k-mesh, these sums have 0.29 states per eV and atom at the Fermi level.", "The resistivity times λ is 33.6 × 10⁻¹⁶ Ω m² along b, 40.8 at 14° from [10−1] and 73.7 at 18° from [101], with a harmonic mean of 44.2."]}, "run_times": {"this_property": ["r²SCAN single point with band energies, 13 runs (42 atoms, 80 k-points): from 36 s (bands at 42 k-points) to 3.6 min (bands at 532 k-points) on 16 vCPUs (AMD EPYC), summing to 31 min.", "BoltzTraP2, band interpolation and Boltzmann transport, 5 runs (42 atoms, 11 bands): from 4 s (42 irreducible k-points) to 24 s (2,130 irreducible k-points) on 4 vCPUs (AMD EPYC), summing to 41 s.", "Together these used 8.3 vCPU-hours."]}}